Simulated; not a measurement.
{"formula": "LiCaAlF6", "space_group": "P-31c", "property": "relaxed structure and ground state", "method": {"name": "LDA", "program": "dft", "in_general": "The crystal is relaxed with density functional theory in a plane-wave PAW code, using LDA, the local density approximation, with spin. DFT starts from a learned potential's guess (PET-MAD or PET-OMat) where that lies near the starting structure, and from the starting structure too where the guess goes far. A few collinear magnetic orders are tried wherever a moment survives, and the relaxation keeps the starting symmetry unless such an order lowers it. All this is at 0 K, for perfectly ordered crystals, without zero-point energy, spin–orbit coupling, a Hubbard U or long-range dispersion forces.", "caveats": ["Its PAW files were made for PBE, and in tests two programs' LDA formation energies typically differed by 0.01 eV per atom, and by 0.02 in oxides."]}, "structure": {"cell": {"a": 4.9, "c": 9.482}, "sites": [["Li", "2c", "1/3", "2/3", 0.25], ["Ca", "2b", 0, 0, 0], ["Al", "2d", "2/3", "1/3", 0.25], ["F", "12i", 0.0247, 0.3734, 0.6424]], "relaxed_in": "LDA", "starting_structure": "a measured one from the Crystallography Open Database", "before_relaxation": {"space_group": "P-31c", "cell": {"a": 5.007, "c": 9.642}, "sites": [["Li", "2c", "1/3", "2/3", 0.25], ["Ca", "2b", 0, 0, 0], ["Al", "2d", "2/3", "1/3", 0.25], ["F", "12i", 0.0311, 0.3769, 0.6434]]}}, "values": {"volume_Å3_per_atom": 10.95, "density_g_per_cm3": 3.17, "formation_energy_eV_per_atom": -3.833, "band_gap_eV": 7.97, "least_direct_gap_eV": 8.01, "magnetic_order": "none"}, "measured": ["Measured at an unlisted temperature: a = 5.007 Å and c = 9.642 Å (Crystallography Reports 38, 446, 1993; COD 9012618). The relaxed volume is 5.8% smaller. In the measured cell, the relaxed fractional coordinates put every atom within 0.03 Å of its measured place."], "notes_on_the_results": {"notes": ["Relaxed LiCaAlF₆: space group P-31c, 18 atoms in the primitive cell, 10.95 Å³ per atom, 3.17 g/cm³", "Neighbours: Li has 6 F at 1.95 Å [LiF₆ octahedron, angles 78 to 95°]. Ca has 6 F at 2.23 Å [CaF₆ octahedron]. Al has 6 F at 1.79 Å [AlF₆ octahedron]. F has 1 Al at 1.79 Å, 1 Li at 1.95 Å and 1 Ca at 2.23 Å. The shortest Li–Al distance is 2.83 Å, Li–Ca 3.69 Å and Ca–Al 3.69 Å.", "Formation energy: −3.833 eV per atom, from bcc Li (space group Im-3m), fcc Ca (space group Fm-3m), fcc Al (space group Fm-3m) and F₂ molecules.", "Magnetism: no moments survive from a start with parallel spins.", "Band gap (LDA): 7.97 eV, indirect, from a point near k = (0.21, 0.21, 0.07) to Γ. The least direct gap is 8.01 eV, at Γ. Here k is in the reciprocal axes of the conventional cell."]}, "run_times": {"this_calculation": ["LDA single point, 2 runs (18 atoms): 6 s (75 k-points, spin-polarised) and 16 s (256 k-points) on 4 vCPUs.", "LDA relaxation (18 atoms, 75 k-points, 5 steps): 7 s on 4 vCPUs (AMD EPYC).", "LDA single point with band energies, 2 runs (18 atoms, 75 k-points): 9 s (bands at 22 k-points) and 24 s (bands at 55 k-points) on 4 vCPUs (Intel Xeon).", "Together these used 4.1 vCPU-minutes."]}}